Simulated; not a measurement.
{"formula": "NaZn(CO3)(OH)", "space_group": "Pc", "property": "lattice thermal conductivity", "of": {"temperature_K": 300}, "method": {"name": "the phonons' Boltzmann equation with three-phonon, four-phonon and isotope scattering, and wave-like tunnelling between branches, on forces from r²SCAN", "program": "The DFT code, and phono3py 4.13, with our own scripts for the force constants, the four-phonon rates and the isotopes' scattering", "known_error": "In our test of r²SCAN near 300 K on 44 crystals that are bonded in three dimensions, it lay typically 13% above single crystals' measured values and 50% above polycrystals', and one in ten was off by a factor of 2. None of those was a metal or a magnet, or held hydrogen. Our first tests had four-phonon rates from the quartic constants alone. With this record's method, on r²SCAN's or r²SCAN+rVV10's forces from the DFT code, 68 crystals' conductivities near 300 K lay a median of 12% above their measured values, and missed them by a factor of 1.3 on average. Most of those have no molecular ion."}, "notes": ["The crystal is taken as perfectly ordered, and any mixing of its elements on one kind of site, as in a solid solution, would usually lower the conductivity, and greatly if their masses differ widely.", "The conductivity is a mean over directions, for the perfect lattice as it is at 0 K, whether or not that survives to this temperature.", "The force constants were fitted to the forces in 142 randomly displaced supercells, with Born charges found by perturbation theory with r²SCAN.", "The strongest bonds set the cubic forces' share, which says little of a loosely held atom.", "The carriers' medians are weighted by the heat that each mode carries, and that of the free path needn't be the product of the other two. These medians follow whichever modes still carry the heat, so more scattering can raise them.", "The carriers' speed along a direction is only its part that way, and the figures that name no direction are of the mean.", "Branches are counted from the lowest at each wavevector.", "The phonons' mesh has 455 wavevectors, and a listed mode's share of the heat is that of all its equivalent wavevectors together. The modes nearest Γ also stand for the longer waves that the mesh misses, so their shares, and those of the lowest frequencies, depend on the mesh.", "Tunnelling between branches is in the conductivity, and is left out of the shares of the heat and of the medians.", "Hydrogen's zero-point motion is large, and its effect on the force constants is left out. In our test, r²SCAN gave LiH 1.5 times its measured conductivity, and NaH 3 times a pressed pellet's.", "An element's sites are numbered in the order in which the structure lists them.", "Wavevectors q are in the reciprocal axes of the conventional cell.", "The remaining notes are on the crystal's structure and ground state.", "The gap in r²SCAN is typically 20 to 30% too narrow, by our tests."], "values": {"conductivity_W_per_m_K": 1.7, "conductivity_by_axis_W_per_m_K": {"a": 2.4, "b": 1.1, "c": 1.5}, "principal_conductivities_W_per_m_K": [1.1, 1.4, 2.4], "isotopically_pure_conductivity_W_per_m_K": 1.7, "conductivity_in_100_nm_grains_W_per_m_K": 1.5, "conductivity_by_axis_within_one_100_nm_grain_W_per_m_K": {"a": 2.2, "b": 1.1, "c": 1.4}, "frequency_below_which_heat_is_carried_in_100_nm_grains_cm-1": {"50%": 73, "90%": 204}, "percent_of_heat_by_the_lowest_three_branches_in_100_nm_grains": 56, "lattice_thermal_diffusivity_mm2_per_s": 0.67, "isochoric_heat_capacity_MJ_per_m3_K": 2.49, "heat_carriers": {"median_free_path_nm": null, "median_speed_km_per_s": 2.1, "median_lifetime_ps": null, "percent_of_heat_capacity_that_carries_half_the_heat": null}, "heat_carriers_along_the_best_direction": {"median_speed_km_per_s": 1.5, "median_lifetime_ps": null, "percent_of_heat_capacity_that_carries_half_the_heat": null}, "heat_carriers_along_the_worst_direction": {"median_speed_km_per_s": 1.6, "median_lifetime_ps": null, "percent_of_heat_capacity_that_carries_half_the_heat": null}, "frequency_below_which_heat_is_carried_cm-1": {"50%": 66, "90%": 194}, "percent_of_heat_by_frequency_cm-1": {"0 to 50": 37, "50 to 100": 34, "100 to 150": 13, "150 to 200": 7, "200 to 250": 3, "250 to 300": 2, "over 300": 4}, "percent_of_heat_by_branch": {"1": 19, "2": 22, "3": 19, "4": 7, "5": 6, "6": 2, "7 to 48": 25}, "modes_that_carry_the_most_heat": [{"branch": 3, "at": "q = (1/13, 0, 0)", "equivalent_wavevectors": 2, "frequency_cm-1": 40, "speed_km_per_s": 5.0, "lifetime_ps": null, "percent_of_heat": null}, {"branch": 3, "at": "q = (0, 1/7, 0)", "equivalent_wavevectors": 2, "frequency_cm-1": 43, "speed_km_per_s": 4.4, "lifetime_ps": null, "percent_of_heat": null}, {"branch": 2, "at": "q = (1/13, 1/7, 0)", "equivalent_wavevectors": 4, "frequency_cm-1": 32, "speed_km_per_s": 2.7, "lifetime_ps": null, "percent_of_heat": null}, {"branch": 3, "at": "q = (0, 0, 1/5)", "equivalent_wavevectors": 2, "frequency_cm-1": 40, "speed_km_per_s": 5.1, "lifetime_ps": null, "percent_of_heat": null}, {"branch": 2, "at": "q = (1/13, 0, 0)", "equivalent_wavevectors": 2, "frequency_cm-1": 17, "speed_km_per_s": 2.8, "lifetime_ps": null, "percent_of_heat": null}, {"branch": 1, "at": "q = (1/13, 0, 0)", "equivalent_wavevectors": 2, "frequency_cm-1": 16, "speed_km_per_s": 2.4, "lifetime_ps": null, "percent_of_heat": null}, {"branch": 2, "at": "q = (1/13, 0, −1/5)", "equivalent_wavevectors": 2, "frequency_cm-1": 32, "speed_km_per_s": 3.4, "lifetime_ps": null, "percent_of_heat": null}, {"branch": 1, "at": "q = (0, 0, 1/5)", "equivalent_wavevectors": 2, "frequency_cm-1": 15, "speed_km_per_s": 2.1, "lifetime_ps": null, "percent_of_heat": null}], "heat_capacity_weighted_anharmonic_linewidth_percent_of_frequency": 4.0, "cubic_forces_at_classical_thermal_displacements_percent_of_harmonic": 15, "four_phonon_percent_of_heat_carrying_phonons_scattering": 12, "tunnelling_percent_of_conductivity": 18}, "structure": {"cell": {"a": 3.36, "b": 5.452, "c": 9.245, "beta": 98.29}, "sites": [["Na", "2a", 0, 0.1647, 0], ["Zn", "2a", 0.4215, 0.3421, 0.3855], ["H", "2a", 0.8173, 0.0871, 0.2593], ["C", "2a", 0.4619, 0.2862, 0.6756], ["O", "2a", 0.3901, 0.4725, 0.5891], ["O", "2a", 0.4553, 0.313, 0.8143], ["O", "2a", 0.5397, 0.0774, 0.6235], ["O", "2a", 0.907, 0.1859, 0.3466]], "relaxed_in": "r²SCAN", "starting_structure": "a calculated one from the Open Quantum Materials Database"}, "ground_state": {"method": "r²SCAN", "program": "dft", "energy_above_hull_meV_per_atom": 0, "magnetic_order": "none"}, "notes_on_the_results": {"notes": ["The isotopes' scattering is by Tamura's formula, with each atom's density of modes from our own sum over 20,833 wavevectors, in place of phono3py's widths.", "The four-phonon rates are our own sum of the golden rule. Beside the quartic constants, their amplitude has the cubic ones in second order, which cancel much of the quartic term where stiff bonds swing.", "Resonances, which the three-phonon rates already count, are subtracted from the four-phonon ones, and a rate that then falls below zero is set to zero.", "The direction of the lowest principal value lies along b.", "In a piezoelectric crystal single modes' lifetimes are sensitive to the dynamical quadrupoles, which are left out. So the listed modes have no lifetimes or shares of the heat, and only the speed is given for the carriers.", "The conductivity would be 12% higher without four-phonon scattering, and 3% lower in the relaxation-time approximation.", "Our own correction for the longest sound waves, which phono3py's mesh samples poorly, gives 10% of the conductivity.", "The grains' walls are taken to scatter every phonon. The conductivity in grains includes 0.31 W/(m K) of tunnelling, which was calculated again with the walls' scattering added to the modes' widths. The values by axis within one grain include tunnelling.", "Tunnelling isn't calculated again for the mean values without four-phonon scattering and with one isotope of each element, but is held at 0.30 W/(m K).", "By the fitted force constants, the lowest optical mode at Γ is 58 cm⁻¹, moving the atoms mostly along a, with 63% of its kinetic energy on Zn and 26% on O (14% on O4); and the lowest mode of the waves that double the cell, at q = (0, 0, 1/2), is 34 cm⁻¹, moving the atoms mostly along a, with 43% of its kinetic energy on Zn, 34% on O (10% on O3 and 10% on O4) and 17% on Na. Under 40 cm⁻¹ the fit can be off by tens of cm⁻¹, and can hide a weak instability. A mode can be low because its atoms are heavy, so these shares needn't show which atom is held most loosely.", "A separate calculation of its harmonic spectrum, by frozen waves, found no imaginary mode at its own wavevectors."]}, "run_times": {"this_property": ["Drawing of randomly displaced supercells: 3 s on 4 vCPUs (Intel Xeon).", "r²SCAN single point, 36 runs: from 12 s (64 atoms, 4 k-points) to 17 s (48 atoms, 2×2×2 k-mesh) on 4 vCPUs (AMD EPYC), summing to 9.1 min.", "r²SCAN single point, 110 runs: from 6 s (80 atoms, 4 k-points) to 14 s (80 atoms, 2×2×2 k-mesh) on 16 vCPUs, summing to 16 min.", "r²SCAN DFPT permittivity and Born charges with their ground state (16 atoms, 60 k-points, further k-points of its own for the field's response): 12 s on 16 vCPUs (AMD EPYC).", "phono3py and our own script, phonon Boltzmann transport with three-phonon scattering and randomly sampled four-phonon processes, after a fit of force constants to given forces (16 atoms, 455 three-phonon q-points): 38 min on 16 vCPUs (AMD EPYC).", "Together these used 15 vCPU-hours."]}}